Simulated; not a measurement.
{"formula": "Ba3Sc2H2O5", "space_group": "I4/mmm", "property": "effective masses", "method": {"name": "r²SCAN without spin–orbit coupling or phonons, as the bare bands' conductivity masses, averaged over each edge's carriers at 300 K", "program": "The DFT code and BoltzTraP2 26.3.1", "known_error": "In our tests against HSE06 with spin–orbit coupling, r²SCAN's mean masses were 8% off for the electrons of 12 semiconductors and 13% off for the holes of nine, which were mostly too light."}, "notes": ["A carrier's mass is the harmonic mean over directions.", "The distance to the next band is the least at one k-point, among the states within 0.1 eV of the edge.", "Coordinates of k are in the reciprocal axes of the conventional cell.", "The remaining notes are on the crystal's structure and ground state.", "The gap in r²SCAN is typically 20 to 30% too narrow, by our tests."], "caution": "Some of these results are doubtful; see the notes after them.", "values": {"electron_mass_mₑ": 3.0, "electron_masses_by_direction_mₑ": {"in the ab plane": 2.1, "along c": 18}, "electron_density_of_states_mass_mₑ": 6.8, "effective_density_of_conduction_states_at_300_K_per_cm3": 4.4e+20, "conduction_bottom_at": "near k = (0.35, 0.35, 0.17)", "distance_to_the_next_conduction_band_eV": 0.0, "hole_mass_mₑ": 2.1, "hole_masses_by_direction_mₑ": {"in the ab plane": 1.5, "along c": 12}, "hole_density_of_states_mass_mₑ": 5.4, "effective_density_of_valence_states_at_300_K_per_cm3": 3.1e+20, "valence_top_at": "zone-boundary point k = (0.5, 0.5, 0.5)", "distance_to_the_next_valence_band_eV": 0.0}, "structure": {"cell": {"a": 4.161, "c": 22.528}, "sites": [["Ba", "2a", 0, 0, 0], ["Ba", "4e", 0, 0, 0.1728], ["Sc", "4e", 0, 0, 0.4113], ["O", "2b", 0, 0, 0.5], ["O", "8g", 0, 0.5, 0.0997], ["H", "4e", 0, 0, 0.3022]], "relaxed_in": "r²SCAN", "starting_structure": "a calculated one, made by putting other elements into a structure from the Materials Project or the Crystallography Open Database and relaxing it with the learned potential PET-OMat"}, "ground_state": {"method": "r²SCAN", "program": "dft", "energy_above_hull_meV_per_atom": 0, "magnetic_order": "none"}, "notes_on_the_results": {"notes": ["HSE06 puts the valence top near k = (0.22, 0, 0), so the holes' masses may differ from these."]}, "run_times": {"this_property": ["r²SCAN single point with band energies, 2 runs (12 atoms, 49 k-points): 5 s (bands at 35 k-points) and 6 s (bands at 2 k-points) on 4 vCPUs (AMD EPYC).", "r²SCAN single point with band energies, 5 runs (12 atoms, 49 k-points): from 5 s (bands at 158 k-points) to 23 s (bands at 320 k-points) on 16 vCPUs, summing to 67 s.", "BoltzTraP2, band interpolation and Boltzmann transport (12 atoms, 8 bands, 617 irreducible k-points): 15 s on 4 vCPUs (Intel Xeon).", "Together these used 20 vCPU-minutes."]}}